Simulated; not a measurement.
{"formula": "PdCu", "space_group": "Pm-3m", "property": "Raman spectrum", "method": {"name": "harmonic modes at Γ, from force constants by perturbation theory in r²SCAN", "program": "The DFT code, with our own scripts for the modes and their symmetries", "known_error": "In our tests on 8 metals, half of 23 measured Raman lines were met within 2.1%, but three were 13 to 15% off."}, "notes": ["The k-points can move a metal's low modes far: in our tests a denser mesh raised one by half in one metal, and made a large imaginary one real in another."], "caution": "The crystal's structure or ground state is in some doubt; see the notes after the results.", "structure": {"cell": {"a": 2.98}, "sites": [["Pd", "1a", 0, 0, 0], ["Cu", "1b", 0.5, 0.5, 0.5]], "relaxed_in": "r²SCAN", "starting_structure": "a measured one from the Crystallography Open Database"}, "values": {"lines_allowed_by_symmetry": 0, "strongest_line_cm-1": null, "strongest_line_percent_of_area": null, "strongest_line_efficiency_1e-9_per_cm_per_sr": 0, "total_efficiency_1e-9_per_cm_per_sr": 0, "lines": [], "optical_modes_by_where_symmetry_allows_them": {"infrared": "T1u"}}, "ground_state": {"method": "r²SCAN", "program": "dft", "energy_above_hull_meV_per_atom": 0, "magnetic_order": "none"}, "notes_on_the_results": {"notes": ["There is no first-order Raman line. Weaker scattering by pairs of phonons isn't calculated.", "A separate calculation of its harmonic spectrum, by frozen waves, found no imaginary mode at its own wavevectors.", "The remaining notes are on the crystal's structure and ground state.", "Learned potentials relaxed some other structures of this formula and put them higher, and DFT didn't calculate them, so one may still be lower."]}, "run_times": {"this_property": ["r²SCAN DFPT Γ-point phonons with their ground state (2 atoms, 8,788 k-points): 18 s on 16 vCPUs (AMD EPYC)."]}}